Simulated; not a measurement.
{"film": "amorphous InGaZnO₄", "defect": "an oxygen vacancy", "method": "Plane-wave PAW DFT in VASP 6.6.1, with the potentials In_d, Ga_d_GW, Zn, O and H, at 450 eV, in a periodic amorphous cell of about 72 metal atoms, made self-consistent at the one k-point (¼, ¼, ¼). Each run begins with a rough one in PBEsol, which in a charged cell gives a BRMIX warning, as it starts from neutral atoms. Every run is a single point at a structure that r²SCAN relaxed in our DFT code, in a cell that a learned potential had quenched. A defect's structure is a minimum from a search about one site. It needn't be the lowest there, nor its charge the stable one. The cell has one defect for about 100 O, and a uniform background cancels any charge. Its O are matched to the perfect film's by the least movement, which also names any vacant site, and a distance from the defect is from the nearest of that site and its H. r²SCAN and LAK are meta-GGAs, and HSE06 is a screened hybrid. A shift is a core electron's binding energy, as XPS sees it, less its element's mean in the perfect cell. An initial-state shift has no hole, and is that of the depth of r²SCAN's 1s level, for the metals too. A shift with the hole comes from the cost in total energy of taking an electron from one atom's O 1s, In 3d, Ga 2p or Zn 2p shell and out of the cell, while the valence electrons relax, without spin, and the atoms and the other core electrons are held. That cost less the 1s level's depth is set against its mean over eight O, or two atoms of that metal, drawn at random from the perfect cell, and the difference is added to the initial-state shift. A defect's cell is aligned with the perfect one on the levels of the half of the atoms that lie furthest from the defect. The atoms described are any hydroxyl's O, the nearest metal to any H on metal and, where electrons are trapped, the nearby metal or pair of metals whose spheres gain most s electrons in r²SCAN. Beside an H, those must also match the metals that hold the electrons in our DFT code. If that leaves no O or no metal, the most changed one is added, which is that within 4 Å whose 1s level the defect moves most, up or down. In, Ga and Zn count as bonded to O within 2.65, 2.35 and 2.5 Å, and to H within 2.45, 2.2 and 2.25, and H to O within 1.3.", "film's_making": "The film is modelled by 8 cubic, periodic and stoichiometric cells of 168 atoms, with no surface and no hydrogen of their own. A learned potential cooled each from a melt, at 10 K/ps from 1,900 to 700 K, at no pressure. r²SCAN relaxed the cells to zero pressure, though a cube keeps a shear stress of about 1 GPa, and aged them: it put a vacancy (neutral, and +2) or a proton at each O, or a hydride beside each metal atom, relaxed, undid that and relaxed again, and kept any form that was over 0.04 eV lower with no O–O or metal–metal bond. A wider search can still find lower ones. A sputtered or ALD film isn't made so, and its structure may differ.", "known_errors": "An initial-state shift can have the wrong sign beside a defect: in our first 450 or so defects, r²SCAN's hole added 0.4 to 1.0 eV at a hydroxyl, and took 0.3 to 1.0 eV from a metal with trapped electrons, 0.2 ± 0.1 from a hydride's metal and 0.1 ± 0.2 from an O beside a vacancy. Beside a charged defect that was alone, with no free carriers, the shifts would be roughly 0.2 eV higher for each positive charge and lower for each negative one, which can be 100% of them, and that isn't added. The few drawn atoms leave the zero of the shifts with a hole unsure by about 0.04 eV, or 8% of a shift of 0.5 eV. In five defects' cells, a cutoff of 600 eV or four k-points moved r²SCAN's shifts by at most 0.01 eV, or 2% of their mean size. Between gases, such shifts were within about 5% of those of PySCF with all electrons, though each metal had only two or three gases. No larger cell was tried, and no second code has repeated a film.", "lab_check": "Against hydroxyls' measured O 1s shifts in eight crystalline hydroxides and oxyhydroxides, r²SCAN's were 14% (0.16 eV) off on average, mostly too small, which passes our bar of 25%. LAK's and HSE06's were 12% off. In amorphous InGaZnO₄, ZnGa₂O₄ and ZnAl₂O₄, seven separations of O 1s from a metal's line, less the same in that metal's own oxide, were 92% (0.23 eV) off in r²SCAN, which misses that bar, though the sources themselves scatter by 0.1 to 0.3 eV. The shifts of metal–metal bonds in GaSe and InSe had the right sign and were 33% too small, but are too few for a test. No shift at a vacancy or a hydride was checked.", "series": "XPS shifts: oxygen vacancies in amorphous InGaZnO₄", "cell": {"name": "cell 7, site 124", "atoms_with_no_defect": "In24 Ga24 Zn24 O96", "side_Å": 12.85, "film's_density_g/cm³": 5.84}, "charge": "0", "metals_about_the_vacant_site_in_the_perfect_film": "InGaZn2", "atoms_within_4_Å_of_the_defect_or_described_below,_by_their_numbers_in_this_cell,_xyz_in_Å": "the vacant site: 0.00 0.00 0.00; Ga 36: 0.87 0.96 -0.79; Zn 64: -1.01 0.90 1.09; In 16: -1.23 -1.28 -1.52; O 110: 2.50 0.36 -0.19; Zn 60: 2.02 -0.47 1.54; O 91: 1.43 -2.21 0.65; O 123: -2.08 1.96 -0.25; O 111: 0.89 1.02 -2.67; O 73: -2.95 -0.75 -0.33; O 80: 0.80 2.92 -0.63; O 89: -2.02 -0.24 2.44; O 151: 0.54 -1.84 -2.57; O 116: -1.93 0.47 -2.60; O 81: -1.17 -3.05 -0.27; Zn 65: 2.10 -2.23 -1.23; O 155: 1.98 1.39 2.34; O 133: -0.69 2.46 2.28; Zn 63: 0.95 3.02 1.50; Ga 34: 0.02 -3.35 1.07; Ga 25: -3.27 0.84 -1.25; O 154: 0.95 -0.89 3.53; In 18: -2.90 -1.99 1.34; Zn 56: -1.08 3.47 -1.17; Ga 43: 0.99 -0.44 -3.78; O 160: -1.07 -2.92 2.49; Zn 69: -0.93 -1.28 3.67", "about_this_form": ["In r²SCAN this form's highest filled level lies 0.3 to 0.7 eV under the conduction edge. "], "atoms": [{"line": "O 1s of atom 110", "is": "the most changed O within 4 Å", "neighbours_(and_how_many_O_each_metal_has)": "Ga at 1.84 Å (3 O), Zn at 1.95 Å (5 O), Zn at 1.98 Å (5 O)", "from_the_defect_Å": 2.53, "in_the_perfect_film": "Ga at 1.83 Å (4 O), Zn at 1.94 Å (5 O), Zn at 2.05 Å (6 O), In at 2.61 Å (6 O)", "moved_from_there_Å": 0.41, "initial-state_shift_in_r²SCAN_eV": -0.72, "of_which_the_change_from_the_perfect_film_eV": -0.23, "shift_with_the_hole_eV": {"r²SCAN": -1.0, "LAK": -1.04, "HSE06": -1.09}}, {"line": "Ga 2p of atom 36", "is": "a metal with a share of the trapped electrons", "neighbours": "O at 1.84, 1.88 and 1.96 Å; nearest metal Zn at 2.66 Å", "from_the_defect_Å": 1.52, "in_the_perfect_film": "O at 1.83, 1.84, 1.87 and 1.90 Å; nearest metal Zn at 2.89 Å", "moved_from_there_Å": 0.38, "s_electrons_gained_in_r²SCAN": 0.08, "initial-state_shift_in_r²SCAN_eV": -0.07, "of_which_the_change_from_the_perfect_film_eV": 0.06, "shift_with_the_hole_eV": {"r²SCAN": -0.69, "LAK": -0.71, "HSE06": -0.77}}], "other_atoms_within_4_Å": {"columns": "the atom (and its neighbours), its distance from the defect in Å, its initial-state shift in r²SCAN, and the change in that from the perfect film, in eV", "rows": ["Zn 64 (3 O, was 4 O) 1.73 0.69 0.68", "In 16 (5 O, was 6 O) 2.34 0.16 0.37", "Zn 60 (5 O, was 6 O) 2.58 -0.15 -0.03", "O 91 (GaZn3) 2.71 0.20 0.03", "O 123 (InGaZn2) 2.87 -0.06 0.07", "O 111 (Ga2Zn) 3.00 -0.11 -0.23", "O 73 (In2GaZn) 3.06 -0.21 0.12", "O 80 (InGaZn2) 3.09 0.46 -0.14", "O 89 (In2Zn2) 3.18 0.46 0.02", "O 151 (In2GaZn) 3.20 0.79 0.04", "O 116 (In2Ga) 3.27 -0.26 0.07", "O 81 (In2Ga2) 3.27 0.02 0.12", "Zn 65 (4 O) 3.30 0.14 -0.08", "O 155 (InZn3) 3.37 -0.28 0.19", "O 133 (InZn2) 3.42 -0.42 -0.10", "Zn 63 (4 O, was 5 O) 3.50 0.27 0.01", "Ga 34 (4 O) 3.51 -0.17 0.03", "Ga 25 (5 O) 3.60 -0.19 0.07", "O 154 (GaZn3) 3.76 0.27 0.00", "In 18 (7 O) 3.76 0.02 0.01", "Zn 56 (4 O) 3.82 0.46 -0.01", "Ga 43 (4 O) 3.93 0.28 -0.05", "O 160 (In2GaZn) 3.99 0.26 0.01", "Zn 69 (4 O) 3.99 0.46 0.02"]}, "initial-state_shifts_in_r²SCAN_of_the_cell's_95_O": {"mean_change_from_the_perfect_film_of_the_14_within_4_Å_eV": 0.0, "greatest_eV": {"here": 0.79, "at_the_same_sites_in_the_perfect_film": 0.81}, "number_over_+0.8_eV": {"here": 0, "at_the_same_sites_in_the_perfect_film": 1}}, "mean_seconds_for_one_hole_on_16_vCPUs,_with_the_last_two_starting_from_r²SCAN's_orbitals": {"the start in PBEsol": 247, "r²SCAN": 508, "LAK": 500, "HSE06": 2882}, "run_times": ["r²SCAN ground state, with core levels and field gradients, in VASP, 2 runs (167 to 168 atoms): 541 to 954 s each on 16 vCPUs (AMD EPYC).", "single points with a core hole in r²SCAN, then LAK, then HSE06, in VASP, 2 runs (167 atoms): 3,188 to 5,090 s each on 16 vCPUs (Intel Xeon).", "LAK ground state, with core levels and field gradients, in VASP (167 atoms): 845 s on 16 vCPUs (AMD EPYC).", "HSE06 ground state, with core levels and field gradients, in VASP (167 atoms): 3,520 s on 16 vCPUs (Intel Xeon)."]}